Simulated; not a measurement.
{"formula": "Ni5Cu3Zn3", "space_group": "P1", "property": "Bader charges", "method": {"name": "r²SCAN, with Bader's analysis of the density", "program": "our DFT code", "known_error": "In our tests on over 100 crystals, our DFT code's and VASP's mean charges of an element differed by 0.01 e in the median, and by about 0.3 e at most, in perchlorates, where our DFT code's match a calculation with all the electrons."}, "notes": ["A Bader charge is not an oxidation state: in a salt it's usually smaller, and in an alloy it also counts how the atoms share the space.", "Our own script averages the atoms' charges, and gives any maximum of the density on a bond between two like atoms of a non-metal or metalloid to those atoms.", "Electrons between the atoms, as in an electride, count as an atom's unless the density has a maximum there."], "values": {"mean_charges_e": {"Ni": -0.13, "Cu": -0.04, "Zn": 0.25}, "mean_basin_volumes_Å3": {"Ni": 11.5, "Cu": 11.4, "Zn": 11.2}}, "structure": {"cell": {"a": 4.355, "b": 5.64, "c": 5.656, "alpha": 107.78, "beta": 104.81, "gamma": 97.03}, "sites": [["Ni", "1a", 0, 0, 0], ["Ni", "1a", 0.0947, 0.8179, 0.3529], ["Ni", "1a", 0.2729, 0.46, 0.0843], ["Ni", "1a", 0.6353, 0.7253, 0.5363], ["Ni", "1a", 0.7301, 0.5527, 0.8989], ["Cu", "1a", 0.3618, 0.2735, 0.4447], ["Cu", "1a", 0.4532, 0.093, 0.8113], ["Cu", "1a", 0.552, 0.9087, 0.1805], ["Zn", "1a", 0.1873, 0.6477, 0.727], ["Zn", "1a", 0.8131, 0.3713, 0.2511], ["Zn", "1a", 0.9092, 0.1733, 0.6402]], "relaxed_in": "r²SCAN", "starting_structure": "a calculated one from the Alexandria database"}, "ground_state": {"method": "r²SCAN", "program": "our DFT code", "energy_above_hull_meV_per_atom": 58, "magnetic_order": "none"}, "run_times": {"this_property": ["Our DFT code, r²SCAN single point with Bader charges (11 atoms, 768 k-points): 84 s on 16 vCPUs (AMD EPYC)."]}}